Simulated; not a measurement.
{"formula": "Mg2AuAl", "space_group": "P6_3/mmc", "property": "relaxed structure and formation energy", "method": {"name": "r²SCAN", "program": "our DFT code", "known_error": "On alloys and other crystals with few anions or none in our tests, it missed measured formation enthalpies by 0.05 eV per atom and volumes by 1.5% on average. Its competing phases and elements may have used any of our builds. Put on one zero, their energies agreed within 0.13 meV per atom in nine of ten, but about one magnetic run in fifty ended in another state."}, "notes": ["A learned potential took the relaxation's first steps, and DFT finished it. No distortion of lower symmetry was looked for, except any that an order of spins or orbitals brings, so the crystal may be unstable against one.", "The values with spin–orbit coupling rest on a further run, with no atom moved. All the others leave it out. In our tests on six compounds, our DFT code and VASP differed by 0.01 eV per atom on average in the coupling's effect on the formation energy.", "The hull is built from a list of measured and predicted phases of these elements, in the same method. Most of those were relaxed by a learned potential and then loosely by DFT, which in a few left the potential's cell as it was.", "In our tests the cohesive energies of 22 transition metals missed by 0.4 eV per atom on average, and a compound carries its elements' errors in proportion.", "The states at the Fermi level are averaged over about 0.1 eV.", "The formation energy is relative to hcp Mg, fcc Au and fcc Al.", "Our list of phases has no other structure of this formula, so none was compared."], "values": {"formation_energy_eV_per_atom": -0.409, "energy_above_hull_meV_per_atom": 8, "cohesive_energy_eV_per_atom": 3.02, "band_gap_eV": 0.0, "states_at_fermi_level_per_eV_per_atom": 0.24, "unenhanced_sommerfeld_coefficient_mJ_per_K2_per_mol_of_atoms": 0.56, "density_g_per_cm3": 6.1, "volume_Å3_per_atom": 18.55, "magnetic_order": "none", "formation_energy_with_spin_orbit_eV_per_atom": -0.435, "band_gap_with_spin_orbit_eV": 0.0, "states_at_fermi_level_with_spin_orbit_per_eV_per_atom": 0.22, "dimensions_of_bonding": 3, "is_polar": false, "nearest_neighbours_Å": {"Au–Al": 2.59, "Mg–Au": 2.82}, "neighbours": {"Mg": "4 Au (1 at 2.82 and 3 at 2.96 Å), 4 Mg (1 at 2.88 and 3 at 2.94 Å) and 3 Al at 2.96 Å", "Au": "3 Al at 2.59 Å and 8 Mg (2 at 2.82 and 6 at 2.96 Å)", "Al": "3 Au at 2.59 Å and 6 Mg at 2.96 Å"}, "lowest_mixture_of_other_formulas": [{"formula": "Mg3Au", "space_group": "P6_3cm", "share_of_atoms": 0.5, "formation_energy_eV_per_atom": -0.434, "structure_is_from": "the Materials Project"}, {"formula": "MgAuAl2", "space_group": "Cmcm", "share_of_atoms": 0.5, "formation_energy_eV_per_atom": -0.399, "structure_is_by_analogy": true}], "energy_above_that_mixture_meV_per_atom": 8}, "structure": {"cell": {"a": 4.483, "c": 8.525}, "sites": [["Mg", "4f", "1/3", "2/3", 0.5813], ["Au", "2c", "1/3", "2/3", 0.25], ["Al", "2b", 0, 0, 0.25]], "relaxed_in": "r²SCAN", "before_relaxation": {"source": "a calculated one from the Alexandria database", "space_group": "P6_3/mmc", "cell": {"a": 4.512, "c": 8.615}, "sites": [["Mg", "4f", "1/3", "2/3", 0.5802], ["Au", "2c", "1/3", "2/3", 0.25], ["Al", "2b", 0, 0, 0.25]]}}, "notes_on_the_results": {"notes": ["The relaxed crystal is itself among the listed phases, one from Alexandria.", "No moments survive from a start with parallel spins. The first, coarse run had moments, which died in the relaxation."]}, "run_times": {"relaxation_and_ground_state": ["The learned potential PET-MAD, first guess at the structure, which DFT may not use (8 atoms): 14 s on 4 vCPUs (AMD EPYC).", "Our DFT code, r²SCAN single point, 4 runs (8 atoms): from 6 s (256 k-points, light settings) to 11 s (726 k-points) on 4 vCPUs (AMD EPYC), summing to 35 s.", "Our DFT code, r²SCAN relaxation, 2 runs (8 atoms): 8 s (726 k-points, 4 steps) and 11 s (405 k-points, spin-polarised, 5 steps) on 16 vCPUs (AMD EPYC).", "Our DFT code, r²SCAN single point with band energies (8 atoms, 405 k-points, bands at 147 k-points): 13 s on 4 vCPUs (AMD EPYC).", "Our DFT code, r²SCAN single point with density of states (8 atoms, 196 k-points, 1,568-point k-mesh for the density of states): 11 s on 4 vCPUs (AMD EPYC).", "Our DFT code, r²SCAN+SOC single point with density of states (8 atoms, 196 k-points, 1,568-point k-mesh for the density of states): 10 s on 16 vCPUs (AMD EPYC).", "Together these used 13 vCPU-minutes."]}}